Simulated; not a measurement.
{"formula": "Mn2Ti2O7", "space_group": "C2/m", "property": "band gap and magnetic moments under pressure", "method": {"name": "r²SCAN+U (U = 1.7 eV on Mn and 1.4 eV on Ti), from cells of slightly less and more volume with the shape and atoms relaxed, at 0 K", "program": "dft", "known_error": "In our tests of r²SCAN on nine mostly stiff crystals without moments, the gap's dE/d ln V was on average 1.0 eV from the measured one and its dE/dP 7 meV per GPa, though a soft crystal's error per GPa can be many times that, and those tests say nothing of a magnet's slopes."}, "notes": ["The remaining notes are on the crystal's structure and ground state.", "In our tests on oxides, the gap in r²SCAN with a U missed measured ones by 0.5 eV on average, and was about as often too wide as too narrow.", "r²SCAN+U can choose the wrong magnetic order, or give one to a crystal that really has none."], "caution": "Some of these results are doubtful; see the notes after them.", "structure": {"cell": {"a": 6.147, "b": 8.733, "c": 5.098, "beta": 95.74}, "sites": [["Mn", "4g", 0, 0.3115, 0], ["Ti", "4i", 0.2676, 0, 0.397], ["O", "2c", 0, 0, 0.5], ["O", "4i", 0.4224, 0, 0.7372], ["O", "8j", 0.2489, 0.1806, 0.2027]], "relaxed_in": "r²SCAN+U (U = 1.7 eV on Mn and 1.4 eV on Ti)", "starting_structure": "a calculated one from the Alexandria database"}, "values": {"gap_slope_with_pressure_meV_per_GPa": 11.7, "gap_slope_with_log_volume_eV": -1.22, "least_direct_gap_slope_with_log_volume_eV": -1.13, "log_moment_slope_with_log_volume": 0.2, "hydrostatic_bulk_modulus_GPa": 104}, "ground_state": {"method": "r²SCAN+U", "program": "dft", "energy_above_hull_meV_per_atom": 123, "band_gap_eV": 0.27, "magnetic_order": "ferromagnetic", "kind_of_order_is_decided_in_this_method": false}, "notes_on_the_results": {"notes": ["With 1% less and more volume (steps of 0.01 in ln V), and the shape and atoms relaxed, in the same magnetic order, the pressure changes by +1.04 and −1.04 GPa, which is a bulk modulus of 104 GPa. Each 1% of volume changes a by 0.05%, b by 0.72% and c by 0.26%, and the angles too.", "The r²SCAN+U gap changes by +14 meV when squeezed and by −10 meV when stretched, so dE/d ln V is −1.22 eV and dE/dP is 11.7 meV per GPa.", "The least direct gap changes by +12 meV when squeezed and by −11 meV when stretched, so its dE/d ln V is −1.13 eV and its dE/dP is 10.8 meV per GPa.", "The integral of the spin density's size, which is 0.78 μB per atom, changes by −0.19% when squeezed and by +0.20% when stretched, so d ln m/d ln V is 0.20. The net moment doesn't change.", "Its elastic constants didn't settle whether the structure is mechanically stable, and these results are for it with its symmetry kept.", "The remaining notes are on the crystal's structure and ground state.", "The magnetic order is undecided, since the lowest states are too close to rank with confidence.", "The gap depends on the order: in r²SCAN+U and on the same k-points, another state, with opposed spins and no net moment, has a gap that is 0.16 eV wider."]}, "run_times": {"this_property": ["r²SCAN+U relaxation in a fixed cell, 9 runs (11 atoms, 288 k-points, spin-polarised): from 14 s (1 step) to 35 s (6 steps) on 16 vCPUs (AMD EPYC), summing to 3.6 min.", "r²SCAN+U single point with band energies, 3 runs (11 atoms, 288 k-points, bands at 243 k-points, spin-polarised): 19 to 20 s each on 16 vCPUs (AMD EPYC), summing to 59 s.", "Together these used 74 vCPU-minutes."]}}